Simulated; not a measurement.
{"molecule": "TaClBr2", "what": "How dibromochlorotantalum ionises, takes up an electron and breaks into ions, in the gas", "formula": "Br2ClTa", "about": "Each species is calculated as one molecule in vacuum, in its lowest form found. Molecules are chosen to fill series, and some have never been made.", "series": ["The ions of MClBr2, in the gas", "The ions of TaClX2, in the gas", "The ions of TaClₙBr2, in the gas", "The ions of TaCl₃₋ₙBrₙ, in the gas", "The ions of TaClBrₙ, in the gas", "Ions by the loss of Cl from MClBr2, in the gas", "Ions by the loss of Cl from TaClX2, in the gas", "Ions by the loss of Cl from TaClₙBr2, in the gas", "Ions by the loss of Cl from TaCl₃₋ₙBrₙ, in the gas", "Ions by the loss of Cl from TaClBrₙ, in the gas", "Ions by the loss of Br from MClBr2, in the gas", "Ions by the loss of X from TaClX2, in the gas", "Ions by the loss of Br from TaClₙBr2, in the gas", "Ions by the loss of Br from TaCl₃₋ₙBrₙ, in the gas", "Ions by the loss of Br from TaClBrₙ, in the gas"], "method": {"program": "PySCF 2.15.1, with density fitting. Our own code converges most of its orbitals, by direct minimisation, moves the atoms, and does some of its sums in a faster order.", "structures": "Relaxed in ωB97X-D3(BJ) and def2-TZVP (def2-SVP on C and H past 12 atoms), with core potentials beyond Kr, and with diffuse s and p functions for an anion. Differences of its forces gave the harmonic vibrations. Hirshfeld's charges and spins rest on spherical, spin-restricted Hartree–Fock atoms in their ground configurations, with fractional fillings.", "search": "A neutral's shapes, conformers and spins were searched with the learned potential OrbMol-v2, and then with DFT. Each ion was relaxed in its likely spins, first in def2-SVP, from the neutral's structure, from forms that the potential proposed and, with up to 8 atoms, from stretched and bent ones. It's the lowest form that any start reached, even if its bonds changed. Other isomers weren't searched for, and may lie lower.", "energies": "Differences of single points on those structures, with all electrons and scalar relativity (X2C), in x2c-TZVPPall with diffuse s, p and d functions (on H, x2c-TZVPall with a diffuse s). Each electronic state is the lowest found in ωB97X-D3(BJ), and the other methods start from it. Open shells are unrestricted, and so is a singlet where that was found to lower it. The main method is ωB97M-V, whose VV10 term is added after convergence, and B2GP-PLYP is a double hybrid. Each species has the spin that is lowest in ωB97M-V, unless all three other functionals put another lower. PBE0, and r²SCAN more so, tend to spread a hole or an extra electron too widely, which makes such ions too stable. An anion counts only if it holds its electron, in ωB97M-V and at its own structure, since the energy of one that doesn't depends on the basis.", "CCSD(T)": "On BHandHLYP's determinant of the same state, in x2c-QZVPPall with diffuse s to f functions (on H, x2c-TZVPPall with diffuse s and p). The empty orbitals are cut to the natural ones with fillings over about 10⁻⁴, and MP2 adds the rest. The valence is correlated, with the outer core of groups 1 to 12 and the filled d shell of groups 13 and 14. It isn't extrapolated to a complete basis.", "shared_terms": "Every method's value includes the same spin–orbit shift, from two-component X2C with Boettger's screening, in a split-valence basis, with 30% exact and 70% non-collinear Slater exchange, whose spin part is scaled where a transition metal's spin would otherwise change. In tests that scaling itself lowered a state by up to 0.14 eV (2% of an ionisation energy), and which states had it isn't recorded. The shift can also miss much of a degenerate level's lowering, which matters most in small radicals of heavy metals. Adiabatic values and thresholds are for 0 K, with the same unscaled zero-point energies. Vertical ones have none. An affinity is positive where the anion lies below the neutral.", "neutrals_whose_search_was_refined_in_PBE0-D3(BJ)_in_dft": ["TaBr2"]}, "checks_against_measurements": ["On 24 measured vertical ionisation energies of transition metals' compounds (d⁰ and d¹⁰ halides and oxides, metallocenes and two carbonyls), ωB97M-V is off by a mean of 0.22 eV (2.3%), which passes the limit of 5% that was set beforehand, as do its trends. It had no case like this one, so this counts as unchecked.", "On 23 measured adiabatic ionisation energies of transition metals' compounds (small oxides, carbonyls, Cp compounds and three monofluorides), ωB97M-V is off by a mean of 0.22 eV (2.9%), which passes the limit of 5% that was set beforehand, as do its trends. It had no case like this one, so this counts as unchecked.", "On 36 measured adiabatic electron affinities of transition metals' compounds (mostly oxides and carbonyls, with only two halides), ωB97M-V is off by a mean of 0.20 eV (9.8%), which passes the limit of 12% that was set beforehand, as do its trends. It had no case like this one, so this counts as unchecked.", "On 14 measured vertical detachment energies (two thirds of them of metal halides' closed-shell anions), ωB97M-V is off by a mean of 0.13 eV (2.7%), but that is too few to judge. It gave no value for 1 more. Its mean signed error is -2.0%, and its largest is 0.22 eV. Its differences between related molecules are 17% off, and 5 of the 5 that are clearly not zero have the right sign. The other methods' mean errors are PBE0-D3(BJ) 11.1% on 14, r²SCAN-D4 15.0% on 14, B2GP-PLYP-D3(BJ) 5.4% on 14, CCSD(T) 1.2% on 14.", "On 16 measured thresholds of dissociative ionisation (of halomethanes, three hydrides and three carbonyls), ωB97M-V is off by a mean of 0.25 eV (2.1%), which passes the limit of 3% that was set beforehand, as do its trends. It had no case like this one, so this counts as unchecked.", "Vertical affinities and the other thresholds have no check of their own."], "check_of_the_search": "120 of these molecules, of up to 25 atoms, were drawn at random and calculated again from other starts, with twice the search. Of 63 main-group ones, 59 kept their ionisation energies and adiabatic affinity within 0.05 eV (about 0.5% of an ionisation energy), and in 1 a value changed by over 0.2 eV or only one search found the ion. Of 57 with a transition metal, 54 kept their ionisation energies and adiabatic affinity within 0.05 eV (about 0.5% of an ionisation energy), and in none a value changed by over 0.2 eV or only one search found the ion.", "check_in_a_second_code": "Psi4 1.11 repeated ωB97M-V's single points for 56 small molecules drawn at random, from its own first guess and with no search for the electronic state. Of 99 adiabatic ionisation energies and affinities, 88 agree within 0.02 eV (about 0.2% of an ionisation energy, or 1% of an affinity), and 9 differ by over 0.1 eV. In 8 of those Psi4's total energies are the higher, as they would be if it stopped in a higher state. The median difference is 0.3 meV. ", "doubts": ["Some of these results are doubtful; see the notes after them."], "ionisation": {"vertical_ionisation_energy": {"eV": {"ωB97M-V": 7.67, "PBE0-D3(BJ)": 7.58, "r²SCAN-D4": 7.46, "B2GP-PLYP-D3(BJ)": 7.42, "CCSD(T)": 7.5}, "agreement": "They agree on its sign, and span 0.25 eV (3% of ωB97M-V's).", "of_which_eV": {"spin–orbit": 0.05}}, "adiabatic_ionisation_energy": {"eV": {"ωB97M-V": 7.4, "PBE0-D3(BJ)": 7.32, "r²SCAN-D4": 7.22, "B2GP-PLYP-D3(BJ)": 7.2, "CCSD(T)": 7.3}, "agreement": "They agree on its sign, and span 0.20 eV (3% of ωB97M-V's).", "of_which_eV": {"zero-point": 0.01, "spin–orbit": 0.04}}, "the_ion's_relaxation_from_the_neutral's_structure_in_ωB97M-V_eV": -0.28, "the_orbital_that_is_emptied_in_ωB97M-V": {"percent_on": {"Ta 5d": 75, "Br 4p": 21, "beyond the free atoms' filled and partly filled shells": 4}, "rms_radius_Å": 1.6, "without_that_electron_it_is_a": "doublet"}}, "attachment": {"vertical_electron_affinity": {"eV": {"ωB97M-V": 1.39, "PBE0-D3(BJ)": 1.44, "r²SCAN-D4": 1.36, "B2GP-PLYP-D3(BJ)": 1.31, "CCSD(T)": 1.38}, "agreement": "They agree on its sign, and span 0.13 eV (9% of ωB97M-V's).", "of_which_eV": {"spin–orbit": -0.04}}, "adiabatic_electron_affinity": {"eV": {"ωB97M-V": 1.61, "PBE0-D3(BJ)": 1.61, "r²SCAN-D4": 1.54, "B2GP-PLYP-D3(BJ)": 1.5, "CCSD(T)": 1.61}, "agreement": "They agree on its sign, and span 0.11 eV (7% of ωB97M-V's).", "of_which_eV": {"zero-point": 0.01, "spin–orbit": -0.07}}, "anion's_vertical_detachment_energy": {"eV": {"ωB97M-V": 1.88, "PBE0-D3(BJ)": 1.91, "r²SCAN-D4": 1.83, "B2GP-PLYP-D3(BJ)": 1.78, "CCSD(T)": 1.85}, "agreement": "They agree on its sign, and span 0.13 eV (7% of ωB97M-V's).", "of_which_eV": {"spin–orbit": -0.11}}, "the_ion's_relaxation_from_the_neutral's_structure_in_ωB97M-V_eV": -0.23, "the_extra_electron's_orbital_in_the_relaxed_anion_in_ωB97M-V": {"percent_on": {"Ta 5d": 83, "Cl 3p": 8, "Br 4p": 4, "beyond the free atoms' filled and partly filled shells": 5}, "rms_radius_Å": 1.6, "without_that_electron_it_is_a": "triplet"}}, "breaking": {"a_threshold_is": "The least energy that an electron has to bring, for two parts at rest in their lowest forms. An ion can appear later than that, since no barrier or rate of breaking is calculated, and attachment happens only at the molecule's resonances, which aren't calculated either. A negative threshold means that the step gives out energy. To break a bond into neutrals or an ion pair, an electron usually has to excite the molecule first, which can take several eV more than the energy given. Only the breaks that are listed were calculated, and another, such as one within a ligand or the loss of H2 or HX, may need less.", "breaks": [{"parts": [{"species": "TaBr2", "name": "tantalum dibromide", "spins": {"TaBr2": "quartet", "TaBr2⁺": "triplet", "TaBr2⁻": "triplet"}, "in_ωB97M-V_eV": {"adiabatic ionisation energy": 7.58, "adiabatic electron affinity": 1.89}}, {"species": "Cl", "name": "chlorine atom", "spins": {"Cl": "doublet", "Cl⁺": "triplet", "Cl⁻": "singlet"}, "in_ωB97M-V_eV": {"adiabatic ionisation energy": 12.99, "adiabatic electron affinity": 3.59}}], "thresholds": [{"bond dissociation energy at 0 K": "TaClBr2 → TaBr2 + Cl", "eV": {"ωB97M-V": 4.81, "PBE0-D3(BJ)": 4.73, "r²SCAN-D4": 4.82, "B2GP-PLYP-D3(BJ)": 4.77, "CCSD(T)": 4.67}, "agreement": "They agree on its sign, and span 0.15 eV (3% of ωB97M-V's).", "of_which_eV": {"zero-point": -0.03, "spin–orbit": 0.02}}, {"dissociative ionisation": "e⁻ + TaClBr2 → TaBr2⁺ + Cl + 2 e⁻", "eV": {"ωB97M-V": 12.39, "PBE0-D3(BJ)": 12.31, "r²SCAN-D4": 12.34, "B2GP-PLYP-D3(BJ)": 12.27, "CCSD(T)": 12.33}, "agreement": "They agree on its sign, and span 0.12 eV (1% of ωB97M-V's).", "of_which_eV": {"zero-point": -0.02, "spin–orbit": -0.1}, "dissociation_energy_of_TaClBr2⁺_into_these_in_ωB97M-V_eV": 4.99}, {"dissociative ionisation": "e⁻ + TaClBr2 → TaBr2 + Cl⁺ + 2 e⁻", "eV": {"ωB97M-V": 17.79, "PBE0-D3(BJ)": 17.7, "r²SCAN-D4": 17.85, "B2GP-PLYP-D3(BJ)": 17.65, "CCSD(T)": 17.57}, "agreement": "They agree on its sign, and span 0.28 eV (2% of ωB97M-V's).", "of_which_eV": {"zero-point": -0.03, "spin–orbit": 0.05}, "dissociation_energy_of_TaClBr2⁺_into_these_in_ωB97M-V_eV": 10.39}, {"dissociative attachment": "e⁻ + TaClBr2 → TaBr2⁻ + Cl", "eV": {"ωB97M-V": 2.92, "PBE0-D3(BJ)": 3.21, "r²SCAN-D4": 3.43, "B2GP-PLYP-D3(BJ)": 3.04, "CCSD(T)": 2.89}, "agreement": "They agree on its sign, and span 0.54 eV (18% of ωB97M-V's).", "of_which_eV": {"zero-point": -0.04, "spin–orbit": -0.2}, "dissociation_energy_of_TaClBr2⁻_into_these_in_ωB97M-V_eV": 4.53}, {"dissociative attachment": "e⁻ + TaClBr2 → TaBr2 + Cl⁻", "eV": {"ωB97M-V": 1.22, "PBE0-D3(BJ)": 1.21, "r²SCAN-D4": 1.25, "B2GP-PLYP-D3(BJ)": 1.26, "CCSD(T)": 1.15}, "agreement": "They agree on its sign, and span 0.11 eV (9% of ωB97M-V's).", "of_which_eV": {"zero-point": -0.03, "spin–orbit": 0.06}, "dissociation_energy_of_TaClBr2⁻_into_these_in_ωB97M-V_eV": 2.83}, {"ion pair": "e⁻ + TaClBr2 → TaBr2⁺ + Cl⁻ + e⁻", "eV": {"ωB97M-V": 8.8, "PBE0-D3(BJ)": 8.79, "r²SCAN-D4": 8.77, "B2GP-PLYP-D3(BJ)": 8.76, "CCSD(T)": 8.8}, "agreement": "They agree on its sign, and span 0.04 eV (0% of ωB97M-V's).", "of_which_eV": {"zero-point": -0.02, "spin–orbit": -0.06}}]}, {"parts": [{"species": "TaClBr", "name": "bromochlorotantalum", "spins": {"TaClBr": "quartet", "TaClBr⁺": "triplet", "TaClBr⁻": "triplet"}, "in_ωB97M-V_eV": {"adiabatic ionisation energy": 7.65, "adiabatic electron affinity": 1.73}}, {"species": "Br", "name": "bromine atom", "spins": {"Br": "doublet", "Br⁺": "triplet", "Br⁻": "singlet"}, "in_ωB97M-V_eV": {"adiabatic ionisation energy": 11.71, "adiabatic electron affinity": 3.23}}], "thresholds": [{"bond dissociation energy at 0 K": "TaClBr2 → TaClBr + Br", "eV": {"ωB97M-V": 4.05, "PBE0-D3(BJ)": 4.07, "r²SCAN-D4": 4.17, "B2GP-PLYP-D3(BJ)": 4.13, "CCSD(T)": 3.99}, "agreement": "They agree on its sign, and span 0.18 eV (4% of ωB97M-V's).", "of_which_eV": {"zero-point": -0.03, "spin–orbit": -0.08}}, {"dissociative ionisation": "e⁻ + TaClBr2 → TaClBr⁺ + Br + 2 e⁻", "eV": {"ωB97M-V": 11.69, "PBE0-D3(BJ)": 11.74, "r²SCAN-D4": 11.77, "B2GP-PLYP-D3(BJ)": 11.74, "CCSD(T)": 11.73}, "agreement": "They agree on its sign, and span 0.08 eV (1% of ωB97M-V's).", "of_which_eV": {"zero-point": -0.01, "spin–orbit": -0.2}, "dissociation_energy_of_TaClBr2⁺_into_these_in_ωB97M-V_eV": 4.29}, {"dissociative ionisation": "e⁻ + TaClBr2 → TaClBr + Br⁺ + 2 e⁻", "eV": {"ωB97M-V": 15.76, "PBE0-D3(BJ)": 15.82, "r²SCAN-D4": 15.98, "B2GP-PLYP-D3(BJ)": 15.81, "CCSD(T)": 15.66}, "agreement": "They agree on its sign, and span 0.32 eV (2% of ωB97M-V's).", "of_which_eV": {"zero-point": -0.03, "spin–orbit": -0.13}, "dissociation_energy_of_TaClBr2⁺_into_these_in_ωB97M-V_eV": 8.36}, {"dissociative attachment": "e⁻ + TaClBr2 → TaClBr⁻ + Br", "eV": {"ωB97M-V": 2.31, "PBE0-D3(BJ)": 2.7, "r²SCAN-D4": 2.93, "B2GP-PLYP-D3(BJ)": 2.55, "CCSD(T)": 2.36}, "agreement": "They agree on its sign, and span 0.62 eV (27% of ωB97M-V's).", "of_which_eV": {"zero-point": -0.03, "spin–orbit": -0.16}, "dissociation_energy_of_TaClBr2⁻_into_these_in_ωB97M-V_eV": 3.93}, {"dissociative attachment": "e⁻ + TaClBr2 → TaClBr + Br⁻", "eV": {"ωB97M-V": 0.82, "PBE0-D3(BJ)": 0.81, "r²SCAN-D4": 0.84, "B2GP-PLYP-D3(BJ)": 0.9, "CCSD(T)": 0.73}, "agreement": "They agree on its sign, and span 0.17 eV (21% of ωB97M-V's).", "of_which_eV": {"zero-point": -0.03, "spin–orbit": 0.07}, "dissociation_energy_of_TaClBr2⁻_into_these_in_ωB97M-V_eV": 2.43}, {"ion pair": "e⁻ + TaClBr2 → TaClBr⁺ + Br⁻ + e⁻", "eV": {"ωB97M-V": 8.46, "PBE0-D3(BJ)": 8.48, "r²SCAN-D4": 8.45, "B2GP-PLYP-D3(BJ)": 8.5, "CCSD(T)": 8.47}, "agreement": "They agree on its sign, and span 0.05 eV (1% of ωB97M-V's).", "of_which_eV": {"zero-point": -0.01, "spin–orbit": -0.04}}]}], "notes": ["In ωB97M-V the lowest dissociative ionisation here is e⁻ + TaClBr2 → TaClBr⁺ + Br + 2 e⁻, at 11.69 eV. It's the lowest in the other methods too.", "In ωB97M-V the lowest dissociative attachment here is e⁻ + TaClBr2 → TaClBr + Br⁻, at 0.82 eV. It's the lowest in the other methods too."]}, "structures": [{"species": "TaClBr2", "spin": "triplet", "⟨S²⟩_in_ωB97M-V": 2.0, "spins_relaxed": ["singlet", "triplet"], "electronic_energies_of_other_low_spins_over_this_one_eV": {"singlet": {"ωB97M-V": -0.02, "PBE0-D3(BJ)": 0.1, "r²SCAN-D4": 0.02, "B2GP-PLYP-D3(BJ)": 0.02, "note": "This is a mixture of spins (⟨S²⟩ is 0.56 in ωB97M-V), so the pure singlet's gap may differ much."}}, "starts_relaxed": {"by the learned potential": 34, "by DFT": 10}, "in_ωB97X-D3(BJ)": {"parts": [{"part": "Ta", "count": 1, "Hirshfeld_charge_e": 0.42, "Hirshfeld_spin": 1.81}, {"part": "Cl", "count": 1, "distances_Å": {"Ta–Cl": 2.266}, "Hirshfeld_charge_e": -0.12, "Hirshfeld_spin": 0.02}, {"part": "Br", "count": 2, "distances_Å": {"Ta–Br": 2.43}, "Hirshfeld_charge_e": -0.15, "Hirshfeld_spin": 0.09}], "angles_degrees": {"Br–Ta–Br": [111], "Br–Ta–Cl": [124, 125]}, "zero_point_energy_eV": 0.069, "harmonic_wavenumbers_cm⁻¹": "38 57 65 264 265 416", "atoms_Å": "Ta 0.000 0.000 0.000; Cl -0.442 1.143 -1.906; Br -1.559 -0.311 1.838; Br 2.116 -1.094 0.484"}}, {"species": "TaClBr2⁺", "spin": "doublet", "⟨S²⟩_in_ωB97M-V": 0.75, "spins_relaxed": ["doublet", "quartet"], "starts_relaxed": {"by the learned potential": 40, "by DFT": 10}, "in_ωB97X-D3(BJ)": {"parts": [{"part": "Ta", "count": 1, "Hirshfeld_charge_e": 0.73, "Hirshfeld_spin": 1.0}, {"part": "Cl", "count": 1, "distances_Å": {"Ta–Cl": 2.204}, "Hirshfeld_charge_e": 0.05, "Hirshfeld_spin": 0.0}, {"part": "Br", "count": 2, "distances_Å": {"Ta–Br": 2.341}, "Hirshfeld_charge_e": 0.11, "Hirshfeld_spin": 0.0}], "angles_degrees": {"Br–Ta–Br": [120], "Br–Ta–Cl": [120]}, "zero_point_energy_eV": 0.082, "harmonic_wavenumbers_cm⁻¹": "26 70 91 305 351 475", "atoms_Å": "Ta 0.000 0.000 0.000; Cl -0.394 1.192 -1.812; Br -1.647 -0.211 1.650; Br 2.079 -1.033 0.297"}}, {"species": "TaClBr2⁻", "spin": "quartet", "⟨S²⟩_in_ωB97M-V": 3.76, "spins_relaxed": ["doublet", "quartet"], "electronic_energies_of_other_low_spins_over_this_one_eV": {"doublet": {"ωB97M-V": 0.21, "PBE0-D3(BJ)": 0.39, "r²SCAN-D4": 0.28, "B2GP-PLYP-D3(BJ)": 0.2}}, "starts_relaxed": {"by the learned potential": 40, "by DFT": 16}, "in_ωB97X-D3(BJ)": {"parts": [{"part": "Ta", "count": 1, "Hirshfeld_charge_e": 0.04, "Hirshfeld_spin": 2.65}, {"part": "Cl", "count": 1, "distances_Å": {"Ta–Cl": 2.378}, "Hirshfeld_charge_e": -0.34, "Hirshfeld_spin": 0.11}, {"part": "Br", "count": 2, "distances_Å": {"Ta–Br": 2.527}, "Hirshfeld_charge_e": -0.35, "Hirshfeld_spin": 0.12}], "angles_degrees": {"Br–Ta–Br": [122], "Br–Ta–Cl": [119]}, "zero_point_energy_eV": 0.057, "harmonic_wavenumbers_cm⁻¹": "32 46 62 212 240 331", "atoms_Å": "Ta 0.000 0.000 0.000; Cl -0.419 1.291 -1.952; Br -1.807 -0.207 1.754; Br 2.254 -1.106 0.278"}}], "notes_on_the_results": {"doubts": ["The methods disagree on the spin of TaClBr2: the singlet is lower in ωB97M-V, by up to 0.02 eV. The relaxed TaClBr2 is taken as the triplet in every method.", "The doublet of TaBr2 lies too close to its quartet to be sure of its spin.", "The methods disagree on the spin of TaBr2⁻: the singlet is lower in r²SCAN-D4, by up to 0.07 eV. The relaxed TaBr2⁻ is taken as the triplet in every method.", "The methods disagree on the spin of TaClBr: the doublet is lower in ωB97M-V, by up to 0.02 eV. The relaxed TaClBr is taken as the quartet in every method.", "The methods disagree on the spin of TaClBr⁻: the singlet is lower in r²SCAN-D4, by up to 0.09 eV. The relaxed TaClBr⁻ is taken as the triplet in every method."]}, "run_times": ["search over shapes, conformers and spins, with the learned potential OrbMol-v2, 2 runs (3 to 4 atoms): 12 to 13 s each on 4 vCPUs (AMD EPYC, Intel Xeon).", "ωB97X-D3(BJ) relaxations of a neutral species, with its vibrations, and its single points in four functionals and with spin–orbit coupling, and its ions at that structure, its Hartree–Fock orbitals and its dipole in small fields, in PySCF (4 atoms): 966 s on 8 vCPUs (Intel Xeon).", "CCSD(T) in a quadruple-zeta basis, in PySCF, 6 runs (4 atoms): 443 to 928 s each on 16 vCPUs (AMD EPYC).", "search over the ions' shapes, conformers and spins, with the learned potential OrbMol-v2, 3 runs (3 to 4 atoms): 16 to 29 s each on 4 vCPUs (AMD EPYC, Intel Xeon).", "ωB97X-D3(BJ) relaxations of a cation, with its vibrations, and its single points in four functionals and with spin–orbit coupling, in PySCF (4 atoms): 654 s on 8 vCPUs (AMD EPYC).", "ωB97X-D3(BJ) relaxations of an anion, with its vibrations, and its single points in four functionals and with spin–orbit coupling, in PySCF (4 atoms): 1,275 s on 8 vCPUs (AMD EPYC).", "ωB97X-D3(BJ) relaxations of a neutral species, with its vibrations, and its single points in four functionals and with spin–orbit coupling, and its ions at that structure, its Hartree–Fock orbitals and its dipole in small fields, in PySCF, 4 runs (1 to 3 atoms): 18 to 951 s each on 4 vCPUs (AMD EPYC, Intel Xeon).", "CCSD(T) in a quadruple-zeta basis, in PySCF, 12 runs (3 atoms): 180 to 491 s each on 8 vCPUs (AMD EPYC).", "ωB97X-D3(BJ) relaxations of a cation, with its vibrations, and its single points in four functionals and with spin–orbit coupling, in PySCF, 4 runs (1 to 3 atoms): 14 to 1,258 s each on 4 vCPUs (AMD EPYC).", "ωB97X-D3(BJ) relaxations of an anion, with its vibrations, and its single points in four functionals and with spin–orbit coupling, in PySCF, 4 runs (1 to 3 atoms): 13 to 1,703 s each on 4 vCPUs (AMD EPYC).", "CCSD(T) in a quadruple-zeta basis, in PySCF, 6 runs (1 atoms): 6 to 16 s each on 4 vCPUs (AMD EPYC)."]}